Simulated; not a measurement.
{"formula": "LaCo2Ge", "space_group": "P6_3/mmc", "property": "optical response and colour of a metal", "method": {"name": "r²SCAN", "program": "dft", "known_error": "In our tests on 21 metals, its reflectance near 633 nm missed the measured one by 4 percentage points in the median, but by 19 to 28 in copper, TiN and AuAl₂, and in an earlier test by 38 in VN."}, "notes": ["The spectrum is that of independent particles, without local fields or spin–orbit coupling. The free electrons' damping isn't calculated, but taken as 0.1 eV. The transitions between bands are smeared by 0.1 eV, and their lifetimes, which would smooth peaks and dips, are left out.", "A reflectance is a flat surface's at normal incidence, and the colour is that of its mirror reflection in daylight. They and ε are means over polarisations. The film is free-standing and has that mean ε, and the sunlight is AM1.5G. The sphere is far smaller than the wavelength, and a value for a range is a mean over photon energy.", "These are the figures of the magnetic order that is given, and can change much with that order. The plasma energy and colour can be far off if the moments are false. r²SCAN misplaces the f levels of La, so the transitions from or to them are unreliable.", "The lowest plasmon is taken as the first energy at which ε₁ rises through zero with an ε₂ under 2, or under 5 if that zero is sharp. The strongest peak of energy loss can lie far higher. Over 8 eV ε₁ often grazes zero, so the plasmon can be many eV wide, and another zero could have counted. Its energy hasn't been tested against measurement.", "The remaining notes are on the crystal's structure and ground state.", "r²SCAN puts the magnetic metals Cr, Fe and Co too low in energy beside many of their compounds, so one that has been made can seem unstable, most of all where that element is among its competing phases.", "r²SCAN can give a metal moments that are too large, or that the real one lacks, and can choose the wrong order."], "structure": {"cell": {"a": 4.158, "c": 10.257}, "sites": [["La", "2c", "1/3", "2/3", 0.25], ["Co", "4f", "1/3", "2/3", 0.5206], ["Ge", "2a", 0, 0, 0]], "relaxed_in": "r²SCAN", "starting_structure": "a calculated one from the Alexandria database"}, "values": {"unscreened_plasma_energy_of_free_electrons_eV": 4.06, "least_unscreened_plasma_energy_over_polarisations_eV": 3.8, "polarisation_of_plasmon_and_onset": "none, as they are those of the mean ε", "lowest_plasmon_eV": 13.3, "interband_onset_eV": null, "reflectance_percent": {"450 nm": 44, "550 nm": 51, "633 nm": 57, "650 nm": 57}, "permittivity_at_633_nm": {"ε1": -4.2, "ε2": 17}, "interband_ε2": {"0.5 eV": 47, "0.75 eV": 30, "1 eV": 21, "1.25 eV": 21, "1.5 eV": 20, "2 eV": 16, "3 eV": 10, "5 eV": 7.0}, "plasmonic_quality_−ε1/ε2_at_633_nm": 0.24, "colour_CIELAB": {"L*": 77, "a*": 2, "b*": 7, "C*": 8}, "sunlight_absorbed_by_an_opaque_piece_percent": 44, "daylight_through_a_10_nm_film_percent": 32, "width_of_hyperbolic_range_eV": 0.0, "absorption_of_a_small_sphere_in_water_um2_per_um3": {"400 to 700 nm": 21, "700 to 1350 nm": 6.6}, "mean_interband_ε2_from_800_to_2500_nm": 26}, "ground_state": {"method": "r²SCAN", "program": "dft", "energy_above_hull_meV_per_atom": 193, "magnetic_order": "ferromagnetic"}, "notes_on_the_results": {"notes": ["The free electrons' plasma energy is 4.06 eV (4.2 across c and 3.8 along c). The mean ε₁ first rises through zero at 2.80 eV, but with an ε₂ of 9.9 that is too damped to count as a plasmon. The lowest zero that is sharp, or has little loss, is the plasmon at 13.30 eV.", "The mean ε₂ of the transitions between bands is already over 1 at 0.3 eV, the lowest energy that is looked at, so no onset is given. A clear window, in which it stays under 1 just above the plasmon, is looked for only where the plasmon lies under 5 eV.", "At 633 nm, by axis, ε is −6.4 + 17i across c and 0.24 + 18i along c. Depending on the polarisation, it reflects 60% across c and 52% along c, a contrast of 8 points.", "The absorption of a small sphere of it in water has no strong, clear peak between 0.5 and 5 eV, but rises to 64 μm² per μm³ by 5 eV. The sphere's plasmon needs ε₁ near −3.5 and a small ε₂.", "From 2.06 eV to 3.12 eV, ε₁ is negative for one polarisation and positive for another, and that is the widest of several such stretches. But to count as hyperbolic it has to be larger in size than ε₂ in both, and no such range is 0.05 eV wide. Within that stretch it comes nearest at 2.68 eV, where ε is −2.2 + 10i across c and 2.3 + 11i along c."]}, "run_times": {"this_property": ["r²SCAN single point with independent-particle optics (8 atoms, 720 k-points, 152 bands, k·p interpolation between the k-points, spin-polarised): 5.0 min on 4 vCPUs (Intel Xeon)."]}}